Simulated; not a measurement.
{"formula": "RbNaN4", "space_group": "I4_1/amd", "property": "band gap", "method": {"name": "HSE06, without phonons or spin–orbit coupling", "program": "dft", "known_error": "In our tests HSE06 left no gap in two magnets that are measured to have one of about 1 eV or more."}, "notes": ["The calculation keeps the crystal's symmetry, so it could miss a gap that needs orbitals or charges to order, or atoms to pair.", "The remaining notes are on the crystal's structure and ground state.", "r²SCAN can give a metal moments that are too large, or that the real one lacks, and can choose the wrong order."], "caution": "Some of these results are doubtful; see the notes after them.", "structure": {"origin_choice": 2, "cell": {"a": 5.987, "c": 11.635}, "sites": [["Rb", "4a", 0, 0.75, 0.125], ["Na", "4b", 0, 0.25, 0.375], ["N", "16h", 0, 0.1522, 0.6154]], "relaxed_in": "r²SCAN", "starting_structure": "a calculated one from the Alexandria database"}, "values": {"band_gap_eV": 0.0, "sizes_of_the_largest_moments_within_atomic_spheres_μB": {"N": 0.16}}, "ground_state": {"method": "r²SCAN", "program": "dft", "energy_above_hull_meV_per_atom": 25, "band_gap_eV": 0.0, "magnetic_order": "ferromagnetic", "kind_of_order_is_decided_in_this_method": false}, "notes_on_the_results": {"notes": ["It isn't counted as a half-metal in HSE06: the minority spin has a gap of 6.74 eV, but the Fermi level lies at or beyond its upper edge.", "HSE06's run for the gap ends with other moments than the ground state's: the net moment per formula unit goes from 1.69 to 1.99 μB."]}, "run_times": {"this_property": ["HSE06 single point with band energies (12 atoms, 75 k-points, bands at 8 k-points, spin-polarised): 50 s on 16 vCPUs (Intel Xeon)."]}}